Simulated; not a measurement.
{"formula": "LaRu4P3", "space_group": "P4/mmm", "property": "orbital make-up of the electronic states", "method": {"name": "r²SCAN, with Löwdin's projections of the states", "program": "our DFT code", "known_error": "In our tests on 61 crystals, our DFT code and VASP agreed within 0.05 eV on a centre and 1 point on a share nine times in ten, but another choice of orbitals often changes a share by 10 to 60% of itself, and typically moves a centre by 0.1 eV, or by 0.3 for an early metal's d and 0.7 for a metal's p."}, "notes": ["Our DFT code projects the states on free atoms' orbitals, made orthogonal by Löwdin's method, and our own script averages over energy, so counts and shares are approximate.", "A shell's centre is the mean energy of the middle 80% of its filled states, over all its element's atoms, and its marks are the means around their 10% and 90% points. Its count includes its share of the bonds, so a formally empty shell has one too.", "Energies are from the Fermi level, and states are counted down to −12 eV, or −17 for La 5d and P 3p. A shell may have gaps between its marks, so its centre is a mean and needn't be a level. Weight in a distant band can pull a mark far out, and the centre too.", "Densities of states are of both spins, and are converged to about 5%, except beside narrow peaks and in dips. Those at the Fermi level are averaged over about 0.1 eV, so beside a steep edge they take in its tail.", "The rest of the states lies in shells that aren't named, such as most elements' outer s, or in no orbital, as between the atoms. Most metals' empty p shells aren't projected on, so their neighbours' counts and shares take in part of that weight.", "The d shell of La is wide enough to take in part of the neighbours' states, so its weight in the filled states and at the Fermi level can be too high.", "The f shell of La is empty in the free atom, so its count is mixed in from other states, and its weight in the filled states and at the Fermi level depends much on the projection."], "values": {"filled_shells": {"La 5d": {"electrons_per_atom": 2.1, "centre_eV": -2.95, "lower_mark_eV": null, "upper_mark_eV": -0.5}, "La 4f": {"electrons_per_atom": 0.2, "centre_eV": -1.77, "lower_mark_eV": -5.5, "upper_mark_eV": -0.2}, "Ru 4d": {"electrons_per_atom": 7.4, "centre_eV": -2.68, "lower_mark_eV": -5.7, "upper_mark_eV": -0.6}, "P 3p": {"electrons_per_atom": 3.3, "centre_eV": -4.94, "lower_mark_eV": -6.4, "upper_mark_eV": -2.3}}, "states_at_the_fermi_level_per_eV_per_atom": 0.59, "mean_states_per_eV_per_atom_in_ranges_from_the_fermi_level": {"−1.5 to 0 eV": 0.97, "−0.3 to 0 eV": 0.73, "0 to 0.3 eV": 0.46, "0 to 1.5 eV": 0.43}, "shares_at_the_fermi_level_percent": {"Ru 4d": 67, "P 3p": 11, "La 5d": 7, "La 4f": 3, "the rest": 12}, "states_at_the_fermi_level_per_eV_per_atom_of_its_element": {"La 5d": 0.35, "La 4f": 0.13, "Ru 4d": 0.78, "P 3p": 0.16}}, "structure": {"cell": {"a": 4.007, "c": 8.052}, "sites": [["La", "1a", 0, 0, 0], ["Ru", "4i", 0, 0.5, 0.3283], ["P", "1b", 0, 0, 0.5], ["P", "2h", 0.5, 0.5, 0.1933]], "relaxed_in": "r²SCAN", "starting_structure": "a calculated one from the Alexandria database"}, "ground_state": {"method": "r²SCAN", "program": "our DFT code", "energy_above_hull_meV_per_atom": 39, "magnetic_order": "none"}, "notes_on_the_results": {"notes": ["Part of La 5d lies far down, among the s bands, which pull its lower mark down to −8.6 eV, so that isn't given as a value.", "Within 1.5 eV of the Fermi level the density of states, per eV and atom and averaged over about 0.1 eV, is highest (1.39) at −1.40 eV. It stays above half of that from −2.12 to −0.12 eV, which reaches beyond those 1.5 eV. Within 1.5 eV of the Fermi level it is lowest (0.32) at +1.10 eV."]}, "run_times": {"this_property": ["Our DFT code, r²SCAN single point with density of states (8 atoms, 405 k-points, 2,048-point k-mesh for the density of states): 34 s on 4 vCPUs (AMD EPYC)."]}}